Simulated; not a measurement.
{"formula": "ZrO(SO4)", "space_group": "C2/c", "property": "refractive index and optical absorption", "method": {"name": "r²SCAN by independent particles, moved to HSE06's gap, without excitons, local fields, phonons or spin–orbit coupling", "program": "dft", "known_error": "In our tests on 54 crystals with direct gaps over 1.2 eV, it missed the refractive index measured below the gap by 3% on average, while Abbe numbers were about a quarter too high, and absorption near the edge was often only half the measured."}, "notes": ["Coordinates of k are in the reciprocal axes of the conventional cell.", "The remaining notes are on the crystal's structure and ground state.", "The gap in r²SCAN is typically 20 to 30% too narrow, by our tests."], "caution": "The crystal's structure or ground state is in some doubt; see the notes after the results.", "structure": {"cell": {"a": 5.377, "b": 14.482, "c": 9.941, "beta": 91.56}, "sites": [["Zr", "4c", 0.25, 0.25, 0], ["Zr", "4e", 0, 0.0835, 0.25], ["S", "8f", 0.2475, 0.392, 0.4292], ["O", "8f", 0.0009, 0.3497, 0.0845], ["O", "8f", 0.0637, 0.1815, 0.5899], ["O", "8f", 0.2114, 0.1686, 0.1597], ["O", "8f", 0.2209, 0.0672, 0.4347], ["O", "8f", 0.2268, 0.0372, 0.6733]], "relaxed_in": "r²SCAN", "starting_structure": "a calculated one from the Open Quantum Materials Database"}, "values": {"refractive_index_at_long_wavelengths": 1.75, "electronic_permittivity": 3.06, "refractive_index_at_589_nm": 1.77, "refractive_index_at_589_nm_by_polarisation": {"at 32° from a": 1.7, "along b": 1.78, "at 31° from c": 1.83}, "birefringence_at_long_wavelengths": 0.118, "birefringence_at_589_nm": 0.129, "abbe_number": 43, "onset_of_direct_absorption_at_1_per_μm_eV": 5.91, "onset_above_band_gap_eV": 0.06, "onset_of_direct_absorption_at_10_per_μm_eV": 6.18, "direct_absorption_at_589_nm_per_μm": 0, "efficiency_of_an_ideal_solar_cell_0.5_μm_thick_by_direct_absorption_percent": 0.0}, "ground_state": {"method": "r²SCAN", "program": "dft", "energy_above_hull_meV_per_atom": 15, "magnetic_order": "none"}, "notes_on_the_results": {"notes": ["Every transition is moved up by 1.15 eV, which makes the least direct gap 5.87 eV, as in HSE06. The band gap in HSE06 is 5.85 eV, and without phonons nothing is absorbed between the two.", "The transition across r²SCAN's least direct gap, at the zone-boundary point k = (0, 1, 0), is weak: its Kane energy 2|p|²/m is 0.28 eV, as a mean over polarisations. That is summed over the 2 transitions within about 0.03 eV of the lowest. The first transition at that point whose mean Kane energy is 1 eV or more lies 0.23 eV higher.", "Some polarisation reaches 1 per μm at 5.87 eV, and at 6.17 eV all of them do, a spread of 0.29 eV. The first polarisation lies at 22° from a and the last along b, 90° apart.", "Up to 13 eV, the mean ε₂, smoothed by 0.1 eV, has peaks of 5.4 at 6.9 eV and 3.6 at 11.7 eV.", "The onsets share the error of HSE06's gap. In our tests on crystals other than halides to which it gave 4 to 6 eV, HSE06 missed 14 measured band gaps by 0.4 eV on average, nearly always too narrow, and 28 edges of absorption by as much, either way.", "The remaining notes are on the crystal's structure and ground state.", "Another structure of this formula, one built by analogy with a form of TiSO₅, in space group Pnma, lies 10 meV per atom below the crystal."]}, "run_times": {"this_property": ["HSE06 single point with band energies (28 atoms, 20 k-points, bands at 3 k-points): 25 s on 16 vCPUs (AMD EPYC).", "r²SCAN single point with independent-particle optics (28 atoms, 45 k-points, 200 bands, k·p interpolation between the k-points): 1.7 min on 4 vCPUs (AMD EPYC).", "r²SCAN single point with independent-particle optics (28 atoms, 45 k-points, 1 k-point for the optics, 73 empty bands): 38 s on 4 vCPUs (AMD EPYC).", "Together these used 16 vCPU-minutes."]}}